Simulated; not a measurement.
{"formula": "Rh3Si4", "space_group": "Pnma", "property": "surface energy and work function", "of": {"face": "(1 0 0)", "termination": "Rh, with Si at 0.32 Å beneath it as cut"}, "method": {"name": "r²SCAN on a slab", "program": "dft", "known_error": "In our r²SCAN tests, work functions were 0.2 eV too low on average and up to 0.7 (37 faces of 16 crystals), and five elements' mean surface energies within 21% of measurement; compounds' are untested."}, "notes": ["The surface stress is rough: in our test on one face of a metal, it went from 0.8 to 1.9 N/m with the mesh and the thickness.", "The cut breaks 18.9 Rh–Si (2.40 to 2.46 Å), 9.5 Rh–Rh (3.09 Å) and 9.5 Si–Si (2.60 Å) bonds per nm², for the two new faces together.", "The slab is bare and stoichiometric. A learned potential (PET-OMat) chose its cut and starting positions, from which r²SCAN relaxed it. A reconstruction may have been missed, and no other thickness was tried."], "values": {"surface_energy_J_per_m2": 1.79, "work_function_eV": 4.82, "tensile_surface_stress_averaged_over_directions_N_per_m": 3.5, "outer_atoms_move_out_from_slab_middle_A": {"Rh": -0.12}}, "structure": {"cell": {"a": 18.81, "b": 3.622, "c": 5.828}, "sites": [["Rh", "4c", 0.0322, 0.25, 0.1884], ["Rh", "4c", 0.1763, 0.25, 0.0051], ["Rh", "4c", 0.3256, 0.25, 0.1147], ["Si", "4c", 0.1431, 0.25, 0.3881], ["Si", "4c", 0.2683, 0.25, 0.7231], ["Si", "4c", 0.4098, 0.25, 0.4296], ["Si", "4c", 0.4507, 0.25, 0.9806]], "relaxed_in": "r²SCAN", "starting_structure": "a calculated one from the Materials Project", "slab": {"atoms": 28, "thickness_A": 18.8, "surface_cell": {"a": 3.62, "b": 5.83, "gamma": 90.0}}}, "ground_state": {"method": "r²SCAN", "program": "dft", "energy_above_hull_meV_per_atom": 0, "magnetic_order": "none"}, "run_times": {"this_property": ["The learned potential PET-OMat, first guess at the structure, which DFT may not use (28 atoms): 14 s on 4 vCPUs (AMD EPYC).", "The learned potential PET-OMat, screening and relaxations of candidate slabs, 4 runs: from 85 s (at most 112 atoms, 1 face) to 3.7 min (at most 112 atoms, 12 faces) on 16 vCPUs, summing to 10 min.", "r²SCAN relaxation in a fixed cell (112 atoms, 12 k-points, cell with vacuum, 5 steps): 7 s on one H100 GPU.", "r²SCAN single point (112 atoms, 24 k-points, cell with vacuum): 6 s on one H100 GPU.", "r²SCAN single point (28 atoms, 528 k-points): 6.5 min on 4 vCPUs (Intel Xeon Platinum 8175M).", "r²SCAN relaxation in a fixed cell, 3 runs (cell with vacuum): from 43 s (28 atoms, 70 k-points, 6 steps) to 69 s (56 atoms, 20 k-points, 6 steps) on 16 vCPUs (AMD EPYC), summing to 2.9 min.", "r²SCAN single point, 5 runs: from 35 s (28 atoms, 540 k-points) to 64 s (56 atoms, 45 k-points, cell with vacuum) on 16 vCPUs (AMD EPYC), summing to 3.8 min.", "Together these used 5.0 vCPU-hours and 13 s of an H100.", "These runs were for 4 cuts of its faces together."]}}